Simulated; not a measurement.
{"formula": "CsTlFeBr4", "space_group": "P2_1/m", "property": "Bader charges", "method": {"name": "r²SCAN+U+rVV10 (U = 2.5 eV on Fe), with Bader's analysis of the density", "program": "our DFT code", "known_error": "In our tests on over 100 crystals, our DFT code's and VASP's mean charges of an element differed by 0.01 e in the median, and by about 0.3 e at most, in perchlorates, where our DFT code's match a calculation with all the electrons."}, "notes": ["A Bader charge is not an oxidation state: in a salt it's usually smaller, and in an alloy it also counts how the atoms share the space.", "Our own script averages the atoms' charges, and gives any maximum of the density on a bond between two like atoms of a non-metal or metalloid to those atoms.", "The values leave out spin–orbit coupling.", "The remaining notes are on the crystal's structure and ground state.", "In our tests on five chlorides and bromides, the gap in r²SCAN with a U was up to 1.5 eV too narrow.", "r²SCAN+U+rVV10 can choose the wrong magnetic order, or give one to a crystal that really has none."], "structure": {"cell": {"a": 6.782, "b": 7.436, "c": 10.322, "beta": 112.11}, "sites": [["Cs", "2e", 0.1701, 0.25, 0.4042], ["Tl", "2e", 0.3149, 0.25, 0.9742], ["Fe", "2e", 0.6767, 0.25, 0.7873], ["Br", "2e", 0.8781, 0.25, 0.042], ["Br", "2e", 0.9114, 0.25, 0.6584], ["Br", "4f", 0.4412, 0.5115, 0.729]], "relaxed_in": "r²SCAN+U+rVV10 (U = 2.5 eV on Fe)", "starting_structure": "a calculated one from the Alexandria database"}, "values": {"mean_charges_e": {"Cs": 0.86, "Tl": 0.71, "Fe": 1.17, "Br": -0.68}, "mean_basin_volumes_Å3": {"Cs": 39.2, "Tl": 31.6, "Fe": 13.8, "Br": 39.1}}, "ground_state": {"method": "r²SCAN+U+rVV10", "program": "our DFT code", "energy_above_hull_meV_per_atom": 39, "magnetic_order": "antiferromagnetic"}, "run_times": {"this_property": ["Our DFT code, r²SCAN+U+rVV10 single point with Bader charges (28 atoms, 40 k-points, spin-polarised): 3.4 min on 16 vCPUs (Intel Xeon)."]}}